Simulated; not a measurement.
{"formula": "CaMn2Al9", "space_group": "P6/mmm", "property": "electric field gradients and quadrupole couplings", "method": {"name": "r²SCAN", "program": "dft", "known_error": "In our tests on 74 crystals, none a known magnet or with a U, 83 quadrupole couplings lay typically 10% from the measured ones, but small ones can be far off, and in four salts with nearly degenerate d orbitals Fe's Mössbauer splittings were mostly 1.6 to 3 times too large."}, "notes": ["The gradients are for atoms at rest. Vzz is the tensor's principal value of largest size. A coupling is the size of eQVzz/h, for the isotope's tabulated quadrupole moment Q (Stone, IAEA, INDC(NDS)-0833, 2021). A site's number counts its element's sites in the structure's order.", "The remaining notes are on the crystal's structure and ground state.", "r²SCAN can give a metal moments that are too large, or that the real one lacks, and can choose the wrong order."], "caution": "Some of these results are doubtful; see the notes after them.", "values": {"sites": {"Ca": {"Vzz_1e21_V_per_m2": 2.89, "asymmetry": 0.03, "isotope": "43Ca", "quadrupole_coupling_size_MHz": 2.85, "highest_NQR_line_MHz": 0.611}, "Mn": {"Vzz_1e21_V_per_m2": 1.71, "asymmetry": 0.2, "isotope": "55Mn", "quadrupole_coupling_size_MHz": 13.7, "highest_NQR_line_MHz": 4.06}, "Al1": {"Vzz_1e21_V_per_m2": -4.65, "asymmetry": 0.1, "Vzz_axis": "at right angles to c (towards a neighbouring Mn)", "isotope": "27Al", "quadrupole_coupling_size_MHz": 16.5, "highest_NQR_line_MHz": 4.93}, "Al2": {"Vzz_1e21_V_per_m2": -1.66, "asymmetry": 0.6, "Vzz_axis": "at right angles to c", "isotope": "27Al", "quadrupole_coupling_size_MHz": 5.88, "highest_NQR_line_MHz": 1.66}}}, "structure": {"cell": {"a": 8.678, "c": 3.036}, "sites": [["Ca", "1a", 0, 0, 0], ["Mn", "2c", "1/3", "2/3", 0], ["Al", "3f", 0.5, 0, 0], ["Al", "6m", 0.1902, 0.3804, 0.5]], "relaxed_in": "r²SCAN", "starting_structure": "a calculated one from the Alexandria database"}, "ground_state": {"method": "r²SCAN", "program": "dft", "energy_above_hull_meV_per_atom": 88, "magnetic_order": "antiferromagnetic"}, "notes_on_the_results": {"notes": ["By Löwdin's projections, Al1's p orbital along the axis of Vzz holds 0.87 electrons, and the two across it 0.63 each on average; Al2's p orbital along the axis of Vzz holds 0.88 electrons, and the two across it 0.70 each on average. These counts move charge from anions to cations, so they compare only between sites with like neighbours, and to about 0.03 electron. In our tests such counts followed large changes of a gradient, but not always those of about 10%.", "At Ca and Mn, a coarser mesh of k-points may change the gradient by up to a quarter, or by 0.04 × 10²¹ V/m² where it is small.", "The gradients are those of the magnetic state, whose order, uneven filling of the orbitals or slight distortion can give a site a gradient or an asymmetry that the structure's symmetry forbids. Where it makes a site's atoms differ, the largest is given. Vzz runs from −4.65 to −4.46 at Al1 and from −1.66 to −1.46 at Al2. An NQR line leaves out the hyperfine field of that order, which would split it.", "The remaining notes are on the crystal's structure and ground state.", "Another structure of this formula, one built by analogy with a form of CaCo₂Al₉, in space group P6/mmm too, with much the same sites but 9% larger in volume, lies 7 meV per atom below the crystal."]}, "run_times": {"this_property": ["r²SCAN single point with electric field gradients, 2 runs (24 atoms, spin-polarised): 33 s (240 k-points) and 68 s (450 k-points) on 16 vCPUs (AMD EPYC).", "r²SCAN single point (24 atoms, 288 k-points, spin-polarised): 57 s on 16 vCPUs (AMD EPYC).", "Together these used 42 vCPU-minutes."]}}